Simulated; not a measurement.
{"formula": "MnFePd4", "space_group": "Cmmm", "property": "orbital make-up of the electronic states", "method": {"name": "r²SCAN, with Löwdin's projections of the states", "program": "our DFT code", "known_error": "In our tests on 61 crystals, our DFT code and VASP agreed within 0.05 eV on a centre and 1 point on a share nine times in ten, but another choice of orbitals often changes a share by 10 to 60% of itself, and typically moves a centre by 0.1 eV, or by 0.3 for an early metal's d and 0.7 for a metal's p."}, "notes": ["Our DFT code projects the states on free atoms' orbitals, made orthogonal by Löwdin's method, and our own script averages over energy, so counts and shares are approximate.", "A shell's centre is the mean energy of the middle 80% of its filled states, over all its element's atoms, and its marks are the means around their 10% and 90% points. Its count includes its share of the bonds, so a formally empty shell has one too.", "Energies are from the Fermi level, and states are counted down to −12 eV. A shell may have gaps between its marks, so its centre is a mean and needn't be a level. Weight in a distant band can pull a mark far out, and the centre too.", "Densities of states are of both spins, and are converged to about 5%, except beside narrow peaks and in dips. Those at the Fermi level are averaged over about 0.1 eV, so beside a steep edge they take in its tail.", "The rest of the states lies in shells that aren't named, such as most elements' outer s, or in no orbital, as between the atoms. Most metals' empty p shells aren't projected on, so their neighbours' counts and shares take in part of that weight.", "The remaining notes are on the crystal's structure and ground state.", "r²SCAN puts the magnetic metals Cr, Fe and Co too low in energy beside many of their compounds, so one that has been made can seem unstable, most of all where that element is among its competing phases.", "r²SCAN can give a metal moments that are too large, or that the real one lacks, and can choose the wrong order."], "caution": "The crystal's structure or ground state is in some doubt; see the notes after the results.", "values": {"filled_shells": {"Mn 3d": {"electrons_per_atom": 5.4, "centre_eV": -3.32, "lower_mark_eV": -5.0, "upper_mark_eV": -1.3}, "Fe 3d": {"electrons_per_atom": 6.4, "centre_eV": -4.09, "lower_mark_eV": -5.4, "upper_mark_eV": -1.3}, "Pd 4d": {"electrons_per_atom": 9.4, "centre_eV": -2.99, "lower_mark_eV": -5.0, "upper_mark_eV": -1.2}}, "states_at_the_fermi_level_per_eV_per_atom": 0.48, "mean_states_per_eV_per_atom_in_ranges_from_the_fermi_level": {"−1.5 to 0 eV": 0.96, "−0.3 to 0 eV": 0.48, "0 to 0.3 eV": 0.52, "0 to 1.5 eV": 0.7}, "shares_at_the_fermi_level_percent": {"Pd 4d": 34, "Fe 3d": 31, "Mn 3d": 6, "the rest": 29}, "states_at_the_fermi_level_per_eV_per_atom_of_its_element": {"Mn 3d": 0.18, "Fe 3d": 0.87, "Pd 4d": 0.24}}, "structure": {"cell": {"a": 4.01, "b": 10.857, "c": 3.998}, "sites": [["Mn", "2a", 0, 0, 0], ["Fe", "2c", 0.5, 0, 0.5], ["Pd", "4i", 0, 0.343, 0], ["Pd", "4j", 0, 0.1575, 0.5]], "relaxed_in": "r²SCAN", "starting_structure": "a calculated one from the Alexandria database"}, "ground_state": {"method": "r²SCAN", "program": "our DFT code", "energy_above_hull_meV_per_atom": 39, "magnetic_order": "antiferromagnetic", "kind_of_order_is_decided_in_this_method": false}, "notes_on_the_results": {"notes": ["Within 1.5 eV of the Fermi level the density of states, per eV and atom and averaged over about 0.1 eV, is highest (1.72) at −1.35 eV. Within 1.5 eV of the Fermi level it is lowest (0.47) at −0.25 eV.", "The remaining notes are on the crystal's structure and ground state.", "The crystal's relaxation moved far from the starting structure.", "The magnetic order is undecided, since the lowest states are too close to rank with confidence."]}, "run_times": {"this_property": ["Our DFT code, r²SCAN single point with density of states (12 atoms, 324 k-points, 1,632-point k-mesh for the density of states, spin-polarised): 62 s on 16 vCPUs (AMD EPYC)."]}}